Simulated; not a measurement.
{"material": "amorphous ScTaO₄ on Si", "family": "amorphous insulators on silicon, germanium and other cubic channels", "design": {"channel": "Si", "host": "Sc", "guest": "Ta", "share": 0.5, "nitrogen": 0}, "what": "one periodic stack of amorphous ScTaO₄ and Si(001), with two interfaces", "formula": "Sc19Ta19O92Si88", "method": "A stack is periodic, with two abrupt interfaces on Si(001), and has no native oxide, interlayer, hydrogen or fixed charge. The insulator has just enough extra anions to take the electrons of the faces' cut bonds. The insulator was melted and quenched between the faces by the learned potential PET-MAD, with every mass set to 25 u, under restraints that keep the channel whole, its back bonds free of anions, the anions apart and the film unpolarised. Then r²SCAN relaxed it for up to about eight steps at one k-point, with the channel's inner planes held, and lined up the two sides by the potentials at their atoms. The insulator's edges are medians over 6 cells of the glass alone, which PET-MAD quenched and r²SCAN relaxed. They are from PBE0 with 1/ε∞ of exact exchange, in one snapshot of PET-MAD's zero-point and 300 K vibrations. The channel's edges are HSE06's at r²SCAN's lattice, with the valence edge raised as spin–orbit coupling raises r²SCAN's. The code is our DFT code, but for the channel's lattice and spin–orbit shift and the glass's ε∞, which are VASP's.", "check_against_measurements": {"summary": "This method failed its check, against internal photoemission from one group on 12 channels and photoemission from seven groups on silicon. Between channels, a change in the insulator's conduction edge over the channel's valence edge was 0.68 eV off (root mean square), where 0.5 was allowed and predicting no change gives 0.70. A change of insulator was 0.69 eV off for electrons, against 0.64, and 0.87 for holes, against 0.92. Without silica, both were about twice as far off as predicting no change. Against internal photoemission, the conduction edges of insulators other than silica lay 0.5 eV too low on silicon, on average, and 0.5 eV too high on germanium. Barriers for holes were 0.7 eV too high on average, and Al₂O₃'s and HfO₂'s on silicon 0.9 to 2.3 eV too high. Nine of the alloy channels weren't compared, SiGe among them. The channel's gap, which the barrier for electrons subtracts, is unchecked, as are the density, the permittivity and the bonds.", "properties": {}}, "caveats": ["The potential feels no long-range field, and it sets where the ions near the interface end up, and so the interface's dipole. Melting eight pairs again in r²SCAN moved their mean barriers by up to 0.7 eV, and the standard errors leave that out.", "A stack has a gap if r²SCAN gives it over 0.3 eV at its one k-point. The others are averaged in, and the mean is unsound if they are the majority.", "By our own rule, a cell is partly crystallised if its cations' strongest Bragg peak is over half a perfect crystal's. Glassy ones have 0.15 to 0.4 of it, and some lie between.", "The hybrid's gaps of these glasses can miss those of real films by about 2 eV either way. Silica's is 9.9 eV against a measured 8.9 (Afanas'ev and Stesmans, 2000)."], "against_photoemission": "This very pair wasn't compared. In the check's LaScO₃ on Si, the insulator's conduction edge over the channel's valence edge is 0.18 eV below one group's measured value, and the barrier for holes is within 0.1 eV of what follows from that group's gap of the insulator. In the check's Sc₂O₃ on Si, the insulator's conduction edge over the channel's valence edge is 0.33 eV below one group's measured value, and the barrier for holes is 0.51 eV above what follows from that group's gap of the insulator. In the check's Ta₂O₅ on Si, the barrier for holes is 0.53 eV above one group's measured value. This design may miss by another amount.", "this_stack": {"electron_barrier_ev": 0.306, "hole_barrier_ev": 4.323, "r2scan_gap_at_one_k_point_ev": 0.189}, "mean_of_all_stacks": {"electron_barrier_ev": 0.78, "hole_barrier_ev": 3.846, "percent_with_a_gap": 80.0}, "partly_crystallised": false, "strongest_bragg_peak_of_the_cations": 0.218, "mean_atom_of_the_channel_faces": {"bonds_to_insulator_anions": 2.0, "bonds_to_insulator_cations": 0.0, "bonds_along_the_face": 0.0, "share_with_under_four_bonds": 0.0}, "largest_force_left_ev_angstrom": 0.054, "quench_ps": 13.8, "structure_from_learned_potential": {"lattice_angstrom": [[10.88, 0.0, 0.0], [0.0, 10.88, 0.0], [0.0, 0.0, 32.363]], "sites_fractional": [["Si", 0.9653, 0.9728, 0.4219], ["Si", 0.2654, 0.2759, 0.4202], ["Si", 0.0185, 0.5304, 0.4253], ["Si", 0.2223, 0.7382, 0.4226], ["Si", 0.5175, 0.0276, 0.4222], ["Si", 0.7255, 0.2315, 0.4271], ["Si", 0.4722, 0.4813, 0.425], ["Si", 0.7584, 0.7648, 0.4263], ["Si", 0.1208, 0.384, 0.3802], ["Si", 0.3736, 0.1304, 0.3791], ["Si", 0.1169, 0.877, 0.3792], ["Si", 0.371, 0.6279, 0.3817], ["Si", 0.6222, 0.3765, 0.3828], ["Si", 0.8674, 0.1264, 0.3815], ["Si", 0.6215, 0.8756, 0.3817], ["Si", 0.8702, 0.6272, 0.3817], ["Si", 0.998, 0.2505, 0.3388], ["Si", 0.249, 0.0003, 0.3378], ["Si", 0.9963, 0.7479, 0.3369], ["Si", 0.2492, 0.5027, 0.337], ["Si", 0.502, 0.2525, 0.3371], ["Si", 0.7475, 0.9995, 0.3376], ["Si", 0.4981, 0.7506, 0.3384], ["Si", 0.7489, 0.4989, 0.3389], ["Si", 0.125, 0.125, 0.2942], ["Si", 0.375, 0.375, 0.2942], ["Si", 0.125, 0.625, 0.2942], ["Si", 0.375, 0.875, 0.2942], ["Si", 0.625, 0.125, 0.2942], ["Si", 0.875, 0.375, 0.2942], ["Si", 0.625, 0.625, 0.2942], ["Si", 0.875, 0.875, 0.2942], ["Si", 0.0, 0.0, 0.2521], ["Si", 0.25, 0.25, 0.2521], ["Si", 0.0, 0.5, 0.2521], ["Si", 0.25, 0.75, 0.2521], ["Si", 0.5, 0.0, 0.2521], ["Si", 0.75, 0.25, 0.2521], ["Si", 0.5, 0.5, 0.2521], ["Si", 0.75, 0.75, 0.2521], ["Si", 0.125, 0.375, 0.2101], ["Si", 0.375, 0.125, 0.2101], ["Si", 0.125, 0.875, 0.2101], ["Si", 0.375, 0.625, 0.2101], ["Si", 0.625, 0.375, 0.2101], ["Si", 0.875, 0.125, 0.2101], ["Si", 0.625, 0.875, 0.2101], ["Si", 0.875, 0.625, 0.2101], ["Si", 0.0, 0.25, 0.1681], ["Si", 0.25, 0.0, 0.1681], ["Si", 0.0, 0.75, 0.1681], ["Si", 0.25, 0.5, 0.1681], ["Si", 0.5, 0.25, 0.1681], ["Si", 0.75, 0.0, 0.1681], ["Si", 0.5, 0.75, 0.1681], ["Si", 0.75, 0.5, 0.1681], ["Si", 0.125, 0.125, 0.1261], ["Si", 0.375, 0.375, 0.1261], ["Si", 0.125, 0.625, 0.1261], ["Si", 0.375, 0.875, 0.1261], ["Si", 0.625, 0.125, 0.1261], ["Si", 0.875, 0.375, 0.1261], ["Si", 0.625, 0.625, 0.1261], ["Si", 0.875, 0.875, 0.1261], ["Si", 0.9975, 0.0004, 0.0851], ["Si", 0.2503, 0.2526, 0.0855], ["Si", 0.998, 0.5025, 0.0836], ["Si", 0.2521, 0.7482, 0.0852], ["Si", 0.5079, 0.9955, 0.0831], ["Si", 0.752, 0.2468, 0.083], ["Si", 0.5066, 0.4952, 0.0854], ["Si", 0.752, 0.7497, 0.0824], ["Si", 0.1267, 0.3802, 0.0435], ["Si", 0.3835, 0.1299, 0.0464], ["Si", 0.1255, 0.8738, 0.0458], ["Si", 0.3829, 0.6241, 0.0462], ["Si", 0.6326, 0.3751, 0.0413], ["Si", 0.873, 0.1192, 0.0405], ["Si", 0.6346, 0.8773, 0.0376], ["Si", 0.8779, 0.6241, 0.0392], ["Si", 0.0265, 0.2276, 0.0056], ["Si", 0.2378, 0.0213, 0.0102], ["Si", 0.9922, 0.7695, 0.0006], ["Si", 0.2773, 0.4848, 0.0049], ["Si", 0.4803, 0.2744, 0.0029], ["Si", 0.7826, 0.9772, 0.9917], ["Si", 0.5256, 0.7212, 0.0031], ["Si", 0.7359, 0.5146, 0.9966], ["Sc", 0.136, 0.46, 0.8365], ["O", 0.7052, 0.7188, 0.4702], ["Ta", 0.5363, 0.2558, 0.8991], ["O", 0.3036, 0.9649, 0.9704], ["Sc", 0.4798, 0.0036, 0.6307], ["O", 0.5773, 0.1103, 0.8692], ["O", 0.2417, 0.3296, 0.8065], ["O", 0.5112, 0.5363, 0.4692], ["O", 0.4104, 0.9991, 0.5751], ["O", 0.0138, 0.0176, 0.4657], ["O", 0.2954, 0.5631, 0.5824], ["Ta", 0.4855, 0.8489, 0.7395], ["O", 0.5997, 0.7307, 0.7333], ["Sc", 0.577, 0.6536, 0.5075], ["O", 0.7814, 0.5461, 0.7596], ["O", 0.4562, 0.9754, 0.4657], ["O", 0.2289, 0.0334, 0.7264], ["O", 0.0185, 0.1399, 0.7803], ["Ta", 0.3564, 0.8989, 0.5049], ["O", 0.721, 0.2484, 0.9015], ["O", 0.0627, 0.7142, 0.9606], ["Ta", 0.9592, 0.7763, 0.6749], ["O", 0.8704, 0.9007, 0.652], ["O", 0.0686, 0.0679, 0.569], ["Ta", 0.7711, 0.4267, 0.893], ["O", 0.4083, 0.8447, 0.796], ["Sc", 0.4016, 0.3059, 0.7733], ["O", 0.3737, 0.3757, 0.9928], ["O", 0.67, 0.7795, 0.9176], ["O", 0.6323, 0.4463, 0.7102], ["O", 0.4049, 0.1454, 0.8084], ["O", 0.8747, 0.7321, 0.8158], ["O", 0.3577, 0.7351, 0.6315], ["O", 0.88, 0.6254, 0.6553], ["O", 0.9271, 0.1162, 0.866], ["O", 0.8787, 0.7264, 0.7251], ["O", 0.0923, 0.4041, 0.6195], ["O", 0.2678, 0.8054, 0.4665], ["O", 0.371, 0.3742, 0.4349], ["Sc", 0.8882, 0.3739, 0.5072], ["O", 0.8801, 0.1706, 0.6255], ["O", 0.8795, 0.3999, 0.5717], ["O", 0.5138, 0.4537, 0.7921], ["O", 0.4129, 0.344, 0.8635], ["Ta", 0.1875, 0.6663, 0.9208], ["O", 0.0822, 0.1861, 0.6916], ["O", 0.364, 0.6401, 0.8967], ["O", 0.7389, 0.3802, 0.8256], ["O", 0.4337, 0.9054, 0.8823], ["Ta", 0.6751, 0.4067, 0.7702], ["O", 0.1012, 0.6692, 0.7616], ["O", 0.0582, 0.8894, 0.7099], ["Sc", 0.7132, 0.6137, 0.6996], ["O", 0.6208, 0.1263, 0.4379], ["O", 0.2499, 0.9997, 0.64], ["O", 0.3676, 0.158, 0.9009], ["O", 0.591, 0.4363, 0.8928], ["Ta", 0.2369, 0.0478, 0.5813], ["O", 0.9628, 0.4855, 0.4685], ["O", 0.5604, 0.5927, 0.5685], ["O", 0.124, 0.6335, 0.4374], ["O", 0.4329, 0.4405, 0.6385], ["Ta", 0.4759, 0.6024, 0.6172], ["Sc", 0.056, 0.9375, 0.8654], ["Sc", 0.5223, 0.3039, 0.6835], ["Sc", 0.2825, 0.9922, 0.9126], ["O", 0.7827, 0.4608, 0.9517], ["O", 0.2819, 0.5962, 0.8186], ["O", 0.5778, 0.2493, 0.7549], ["Sc", 0.4589, 0.5253, 0.8496], ["O", 0.4641, 0.7858, 0.5256], ["O", 0.1427, 0.8428, 0.8176], ["Ta", 0.2044, 0.7109, 0.5942], ["O", 0.2607, 0.0452, 0.5199], ["O", 0.6009, 0.6445, 0.6524], ["O", 0.0963, 0.0641, 0.9188], ["O", 0.1817, 0.8326, 0.9], ["O", 0.5843, 0.9894, 0.7599], ["O", 0.1365, 0.1281, 0.9992], ["O", 0.4421, 0.9168, 0.6881], ["O", 0.6608, 0.0061, 0.6247], ["Ta", 0.4994, 0.76, 0.9026], ["Sc", 0.8842, 0.2475, 0.8146], ["O", 0.801, 0.5912, 0.8778], ["O", 0.4388, 0.1686, 0.6526], ["Ta", 0.2434, 0.7406, 0.7889], ["Sc", 0.2687, 0.3954, 0.6074], ["Ta", 0.7884, 0.0661, 0.6554], ["O", 0.9266, 0.35, 0.8747], ["O", 0.229, 0.8453, 0.5606], ["Sc", 0.9541, 0.521, 0.6069], ["O", 0.123, 0.7523, 0.6492], ["O", 0.6756, 0.1672, 0.6884], ["Sc", 0.1042, 0.1283, 0.499], ["O", 0.3171, 0.763, 0.7325], ["O", 0.2389, 0.2189, 0.5955], ["O", 0.156, 0.3032, 0.8804], ["O", 0.6716, 0.9008, 0.8447], ["O", 0.2021, 0.2186, 0.4598], ["O", 0.8555, 0.0507, 0.7183], ["O", 0.571, 0.6726, 0.8558], ["Ta", 0.2887, 0.204, 0.8484], ["O", 0.5306, 0.2357, 0.9572], ["O", 0.359, 0.2967, 0.7147], ["O", 0.9838, 0.2688, 0.9583], ["Ta", 0.9334, 0.6307, 0.7761], ["Sc", 0.2459, 0.8661, 0.6844], ["Ta", 0.7133, 0.1239, 0.7499], ["Sc", 0.0097, 0.2491, 0.5867], ["Ta", 0.0502, 0.0676, 0.7299], ["O", 0.6249, 0.6145, 0.9895], ["Ta", 0.7632, 0.7638, 0.8667], ["O", 0.7584, 0.1093, 0.8055], ["O", 0.2006, 0.0579, 0.8515], ["O", 0.8647, 0.8678, 0.4343], ["Ta", 0.0246, 0.2142, 0.9046], ["O", 0.8059, 0.2828, 0.7559], ["O", 0.0216, 0.2686, 0.5262], ["Sc", 0.7528, 0.0504, 0.8853], ["O", 0.7492, 0.0285, 0.9466], ["O", 0.885, 0.8734, 0.8841], ["O", 0.8895, 0.8716, 0.9873], ["O", 0.9892, 0.4829, 0.8019], ["Sc", 0.514, 0.9868, 0.8261], ["O", 0.2381, 0.5495, 0.9621], ["O", 0.7775, 0.2824, 0.4703], ["O", 0.1043, 0.5756, 0.8838], ["Sc", 0.2709, 0.1589, 0.6823], ["O", 0.4588, 0.7627, 0.9603], ["O", 0.0521, 0.6486, 0.5792]]}, "structure_after_r2scan": {"lattice_angstrom": [[10.88, 0.0, 0.0], [0.0, 10.88, 0.0], [0.0, 0.0, 32.363]], "sites_fractional": [["Si", 0.9712, 0.9735, 0.4197], ["Si", 0.2633, 0.278, 0.4195], ["Si", 0.0177, 0.5267, 0.4205], ["Si", 0.2185, 0.7345, 0.4176], ["Si", 0.5164, 0.0264, 0.4163], ["Si", 0.7171, 0.2338, 0.4214], ["Si", 0.4712, 0.4821, 0.4207], ["Si", 0.7623, 0.7693, 0.4228], ["Si", 0.1206, 0.3813, 0.3784], ["Si", 0.3676, 0.1306, 0.3782], ["Si", 0.1155, 0.8767, 0.3765], ["Si", 0.3708, 0.6286, 0.3794], ["Si", 0.6177, 0.3778, 0.3791], ["Si", 0.8692, 0.1281, 0.3815], ["Si", 0.6229, 0.8751, 0.3791], ["Si", 0.869, 0.6271, 0.3801], ["Si", 0.9977, 0.2493, 0.3377], ["Si", 0.2483, 0.9996, 0.3364], ["Si", 0.9951, 0.7464, 0.3355], ["Si", 0.2489, 0.5016, 0.3359], ["Si", 0.498, 0.2505, 0.3358], ["Si", 0.7501, 0.001, 0.3368], ["Si", 0.4988, 0.7501, 0.3369], ["Si", 0.7483, 0.4991, 0.3373], ["Si", 0.125, 0.125, 0.2942], ["Si", 0.375, 0.375, 0.2942], ["Si", 0.125, 0.625, 0.2942], ["Si", 0.375, 0.875, 0.2942], ["Si", 0.625, 0.125, 0.2942], ["Si", 0.875, 0.375, 0.2942], ["Si", 0.625, 0.625, 0.2942], ["Si", 0.875, 0.875, 0.2942], ["Si", 0.0, 0.0, 0.2521], ["Si", 0.25, 0.25, 0.2521], ["Si", 0.0, 0.5, 0.2521], ["Si", 0.25, 0.75, 0.2521], ["Si", 0.5, 0.0, 0.2521], ["Si", 0.75, 0.25, 0.2521], ["Si", 0.5, 0.5, 0.2521], ["Si", 0.75, 0.75, 0.2521], ["Si", 0.125, 0.375, 0.2101], ["Si", 0.375, 0.125, 0.2101], ["Si", 0.125, 0.875, 0.2101], ["Si", 0.375, 0.625, 0.2101], ["Si", 0.625, 0.375, 0.2101], ["Si", 0.875, 0.125, 0.2101], ["Si", 0.625, 0.875, 0.2101], ["Si", 0.875, 0.625, 0.2101], ["Si", 0.0, 0.25, 0.1681], ["Si", 0.25, 0.0, 0.1681], ["Si", 0.0, 0.75, 0.1681], ["Si", 0.25, 0.5, 0.1681], ["Si", 0.5, 0.25, 0.1681], ["Si", 0.75, 0.0, 0.1681], ["Si", 0.5, 0.75, 0.1681], ["Si", 0.75, 0.5, 0.1681], ["Si", 0.125, 0.125, 0.1261], ["Si", 0.375, 0.375, 0.1261], ["Si", 0.125, 0.625, 0.1261], ["Si", 0.375, 0.875, 0.1261], ["Si", 0.625, 0.125, 0.1261], ["Si", 0.875, 0.375, 0.1261], ["Si", 0.625, 0.625, 0.1261], ["Si", 0.875, 0.875, 0.1261], ["Si", 0.9995, 0.9977, 0.0842], ["Si", 0.2516, 0.2512, 0.0851], ["Si", 0.9997, 0.5004, 0.0831], ["Si", 0.2526, 0.7473, 0.0845], ["Si", 0.5087, 0.9947, 0.0827], ["Si", 0.7537, 0.2448, 0.0824], ["Si", 0.5066, 0.4946, 0.0849], ["Si", 0.7528, 0.7486, 0.0818], ["Si", 0.1274, 0.3771, 0.042], ["Si", 0.3835, 0.1277, 0.0452], ["Si", 0.1262, 0.8705, 0.0435], ["Si", 0.3822, 0.6217, 0.0446], ["Si", 0.6317, 0.372, 0.0404], ["Si", 0.8749, 0.1164, 0.0389], ["Si", 0.6344, 0.8748, 0.0361], ["Si", 0.879, 0.6221, 0.0383], ["Si", 0.0302, 0.2222, 0.004], ["Si", 0.2392, 0.019, 0.0086], ["Si", 0.9916, 0.7658, 0.9986], ["Si", 0.2792, 0.4797, 0.0036], ["Si", 0.4795, 0.2721, 0.0017], ["Si", 0.7849, 0.9721, 0.9908], ["Si", 0.5271, 0.7167, 0.0019], ["Si", 0.7347, 0.513, 0.9968], ["Sc", 0.1418, 0.4486, 0.8344], ["O", 0.7083, 0.7202, 0.4665], ["Ta", 0.5396, 0.2474, 0.8981], ["O", 0.307, 0.9621, 0.9687], ["Sc", 0.4854, 0.9692, 0.6316], ["O", 0.5833, 0.1008, 0.8674], ["O", 0.2483, 0.3191, 0.8027], ["O", 0.514, 0.5393, 0.4646], ["O", 0.4319, 0.0221, 0.5766], ["O", 0.0364, 0.0119, 0.4622], ["O", 0.3073, 0.5649, 0.5834], ["Ta", 0.4941, 0.8318, 0.7403], ["O", 0.6058, 0.7124, 0.7305], ["Sc", 0.5792, 0.6563, 0.5022], ["O", 0.7872, 0.5326, 0.7565], ["O", 0.4537, 0.97, 0.4594], ["O", 0.2359, 0.0356, 0.7228], ["O", 0.0234, 0.144, 0.7761], ["Ta", 0.3536, 0.896, 0.4981], ["O", 0.7243, 0.2412, 0.8992], ["O", 0.0584, 0.708, 0.9572], ["Ta", 0.976, 0.765, 0.6737], ["O", 0.8948, 0.8914, 0.649], ["O", 0.0989, 0.1077, 0.5671], ["Ta", 0.775, 0.4196, 0.8942], ["O", 0.415, 0.8301, 0.7956], ["Sc", 0.4035, 0.2946, 0.7681], ["O", 0.3753, 0.373, 0.9884], ["O", 0.6736, 0.7726, 0.9146], ["O", 0.6411, 0.4338, 0.7064], ["O", 0.4111, 0.1349, 0.8048], ["O", 0.8764, 0.719, 0.8127], ["O", 0.3977, 0.7443, 0.6216], ["O", 0.9046, 0.6201, 0.6493], ["O", 0.9298, 0.1105, 0.8638], ["O", 0.8891, 0.7089, 0.7216], ["O", 0.0936, 0.3937, 0.6066], ["O", 0.2616, 0.8005, 0.4624], ["O", 0.3713, 0.3756, 0.4322], ["Sc", 0.8697, 0.3784, 0.5006], ["O", 0.8634, 0.1523, 0.6157], ["O", 0.8753, 0.415, 0.5649], ["O", 0.5158, 0.4411, 0.7879], ["O", 0.4188, 0.3335, 0.8607], ["Ta", 0.1862, 0.6582, 0.9196], ["O", 0.0802, 0.1735, 0.6851], ["O", 0.3664, 0.6308, 0.894], ["O", 0.7414, 0.3701, 0.8221], ["O", 0.4382, 0.8954, 0.8802], ["Ta", 0.6783, 0.3945, 0.7673], ["O", 0.1065, 0.6555, 0.7603], ["O", 0.0662, 0.8838, 0.7103], ["Sc", 0.7208, 0.6003, 0.6968], ["O", 0.6174, 0.1249, 0.433], ["O", 0.2615, 0.9805, 0.6372], ["O", 0.3729, 0.1474, 0.897], ["O", 0.5951, 0.4274, 0.891], ["Ta", 0.2608, 0.0492, 0.5806], ["O", 0.9641, 0.4789, 0.464], ["O", 0.5724, 0.5843, 0.5622], ["O", 0.1229, 0.6293, 0.433], ["O", 0.4466, 0.4292, 0.6325], ["Ta", 0.4932, 0.5928, 0.6114], ["Sc", 0.0622, 0.9289, 0.864], ["Sc", 0.5328, 0.2898, 0.6795], ["Sc", 0.2876, 0.984, 0.9114], ["O", 0.7841, 0.4562, 0.9516], ["O", 0.2883, 0.5798, 0.8162], ["O", 0.5811, 0.2367, 0.7504], ["Sc", 0.464, 0.5144, 0.8474], ["O", 0.4628, 0.7881, 0.5209], ["O", 0.1452, 0.8312, 0.8156], ["Ta", 0.2247, 0.7192, 0.5948], ["O", 0.2726, 0.0443, 0.5183], ["O", 0.6215, 0.6271, 0.6467], ["O", 0.1019, 0.0569, 0.9145], ["O", 0.1871, 0.8248, 0.898], ["O", 0.5928, 0.975, 0.7574], ["O", 0.1403, 0.1249, 0.994], ["O", 0.4438, 0.8982, 0.6902], ["O", 0.6676, 0.9688, 0.63], ["Ta", 0.5006, 0.7493, 0.9012], ["Sc", 0.887, 0.2422, 0.8124], ["O", 0.8035, 0.581, 0.8753], ["O", 0.4609, 0.1336, 0.6585], ["Ta", 0.2477, 0.7273, 0.7885], ["Sc", 0.2752, 0.3902, 0.6041], ["Ta", 0.7959, 0.0498, 0.6533], ["O", 0.9287, 0.3442, 0.8735], ["O", 0.2401, 0.8563, 0.561], ["Sc", 0.9681, 0.528, 0.5981], ["O", 0.1471, 0.7445, 0.6504], ["O", 0.6918, 0.1598, 0.685], ["Sc", 0.1064, 0.1301, 0.4983], ["O", 0.3199, 0.7513, 0.7328], ["O", 0.2796, 0.2101, 0.6089], ["O", 0.1592, 0.2916, 0.876], ["O", 0.676, 0.8899, 0.8411], ["O", 0.2013, 0.2321, 0.4616], ["O", 0.8616, 0.0379, 0.7161], ["O", 0.5746, 0.662, 0.8534], ["Ta", 0.2944, 0.1931, 0.8448], ["O", 0.5307, 0.2298, 0.9555], ["O", 0.3644, 0.2946, 0.7083], ["O", 0.9869, 0.2627, 0.9559], ["Ta", 0.9379, 0.6157, 0.7744], ["Sc", 0.2504, 0.8706, 0.6892], ["Ta", 0.7187, 0.1123, 0.7472], ["Sc", 0.9803, 0.2515, 0.5791], ["Ta", 0.0567, 0.0655, 0.727], ["O", 0.6253, 0.6116, 0.9854], ["Ta", 0.766, 0.7544, 0.8647], ["O", 0.7652, 0.0997, 0.8023], ["O", 0.2067, 0.0472, 0.847], ["O", 0.8673, 0.8723, 0.4328], ["Ta", 0.0272, 0.2079, 0.9027], ["O", 0.8086, 0.272, 0.7528], ["O", 0.9752, 0.2448, 0.5186], ["Sc", 0.7571, 0.0418, 0.8847], ["O", 0.7509, 0.0231, 0.945], ["O", 0.8892, 0.8654, 0.8805], ["O", 0.8912, 0.8673, 0.9828], ["O", 0.9936, 0.4664, 0.7993], ["Sc", 0.5191, 0.9775, 0.8257], ["O", 0.2373, 0.5426, 0.96], ["O", 0.7553, 0.2965, 0.4645], ["O", 0.1085, 0.5685, 0.8805], ["Sc", 0.2816, 0.1566, 0.6745], ["O", 0.4608, 0.7585, 0.9582], ["O", 0.0773, 0.6574, 0.5757]]}, "definitions": "The barrier for holes is the channel's valence edge less the insulator's, and that for electrons is the insulator's conduction edge less the channel's. By our own rule, the glass's valence edge passes over one filled level for every 20 anions, which in oxides usually puts it 0.2 to 0.7 eV under the highest, and with nitrogen can put it further. Its conduction edge passes over up to as many empty levels that are spread over fewer than ten atoms.", "run_times": ["r²SCAN and HSE06 on the channel's crystal in our DFT code (8 atoms): 26 s on 16 vCPUs (Intel Xeon).", "melt, quench and vibrations of the glass with PET-MAD, 6 runs (102 atoms): 1,487 to 1,581 s each on 4 vCPUs (AMD EPYC).", "r²SCAN relaxation of the glass in our DFT code, 6 runs (102 atoms): 207 to 460 s each on 16 vCPUs (AMD EPYC).", "levels of the glass in our DFT code, once with HSE06 and twice with dielectric-dependent PBE0, 6 runs (102 atoms): 228 to 411 s each on 16 vCPUs (AMD EPYC).", "melt and quench of the insulator on the channel with PET-MAD, 10 runs (218 atoms): 449 to 1,263 s each on 16 vCPUs (AMD EPYC, Intel Xeon).", "r²SCAN relaxation of the stack in our DFT code, 10 runs (218 atoms): 136 to 573 s each on 16 vCPUs (AMD EPYC, Intel Xeon)."]}